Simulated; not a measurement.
{"formula": "CrSb(SeO3)4", "space_group": "P2_1/c", "property": "refractive index and optical absorption", "method": {"name": "r²SCAN+U by independent particles, moved to HSE06's gap, without excitons, local fields, phonons or spin–orbit coupling", "program": "dft", "known_error": "We have no test on magnets, and in our tests on 54 other crystals with direct gaps over 1.2 eV, it missed the refractive index measured below the gap by 3% on average."}, "notes": ["In a magnet one shift for all transitions is crude, and those within an ion's own shell, which colour many such crystals, are missing. If p, d or f levels of Sb form a band edge, spin–orbit coupling mixes them, which can brighten a weak or forbidden transition, though not one that parity forbids, and can shrink the spread between polarisations.", "The onsets share the error of HSE06's gap. In our tests on 44 magnetic insulators of 3d metals, HSE06 missed the measured gap, mostly an edge of absorption, by 0.7 eV on average, and was usually too wide.", "The remaining notes are on the crystal's structure and ground state.", "In our tests on oxides, the gap in r²SCAN with a U missed measured ones by 0.5 eV on average, and was about as often too wide as too narrow.", "r²SCAN+U can choose the wrong magnetic order, or give one to a crystal that really has none."], "structure": {"cell": {"a": 7.985, "b": 8.073, "c": 8.048, "beta": 90.57}, "sites": [["Cr", "2a", 0, 0, 0], ["Sb", "2d", 0.5, 0, 0.5], ["Se", "4e", 0.1571, 0.1714, 0.3272], ["Se", "4e", 0.3219, 0.6657, 0.337], ["O", "4e", 0.0222, 0.0351, 0.2414], ["O", "4e", 0.0334, 0.2405, 0.9696], ["O", "4e", 0.2446, 0.5363, 0.4775], ["O", "4e", 0.2582, 0.0266, 0.4622], ["O", "4e", 0.4614, 0.5301, 0.2425], ["O", "4e", 0.4745, 0.7422, 0.9642]], "relaxed_in": "r²SCAN+U (U = 1 eV on Cr)", "starting_structure": "a guess, made by putting other elements into another crystal's structure, and relaxing or resizing it with learned potentials"}, "values": {"refractive_index_at_long_wavelengths": 1.87, "electronic_permittivity": 3.52, "refractive_index_at_589_nm": 1.91, "birefringence_at_long_wavelengths": 0.008, "birefringence_at_589_nm": 0.009, "abbe_number": 34, "onset_of_direct_absorption_at_1_per_μm_eV": 4.35, "onset_above_band_gap_eV": 0.39, "onset_of_direct_absorption_at_10_per_μm_eV": 5.53, "direct_absorption_at_589_nm_per_μm": 0, "efficiency_of_an_ideal_solar_cell_0.5_μm_thick_by_direct_absorption_percent": 0.0}, "ground_state": {"method": "r²SCAN+U", "program": "dft", "energy_above_hull_meV_per_atom": 0, "magnetic_order": "antiferromagnetic"}, "notes_on_the_results": {"notes": ["Every transition is moved up by 1.28 eV, which makes the least direct gap 4.05 eV, as in HSE06. The band gap in HSE06 is 3.97 eV, and without phonons nothing is absorbed between the two.", "The transition across r²SCAN+U's least direct gap, at Γ, is forbidden or nearly so: its Kane energy 2|p|²/m is under 0.01 eV. The first transition at that point whose mean Kane energy is 1 eV or more lies 2.02 eV higher.", "Direct absorption that is under 1 per μm, but can still matter in a thick piece, begins at the least direct gap of 4.05 eV.", "Some polarisation reaches 1 per μm at 4.18 eV, and at 4.56 eV all of them do, a spread of 0.37 eV. The first polarisation lies at 21° from c and the last along b, 90° apart. In between, the strongest absorption falls back to 1.2 per μm, at 4.30 eV.", "Up to 11 eV, the mean ε₂, smoothed by 0.1 eV, has peaks of 4.7 at 7.3 eV and 4.7 at 8.4 eV."]}, "run_times": {"this_property": ["HSE06 single point with band energies (36 atoms, 3×3×3 k-mesh, bands at 8 k-points, spin-polarised): 1.7 min on 32 vCPUs (Intel Xeon).", "r²SCAN+U single point with independent-particle optics (36 atoms, 90 k-points, 285 bands, k·p interpolation between the k-points, spin-polarised): 2.4 min on 16 vCPUs (AMD EPYC).", "r²SCAN+U single point with independent-particle optics (36 atoms, 90 k-points, 1 k-point for the optics, 67 empty bands, spin-polarised): 3.4 min on 16 vCPUs (Intel Xeon).", "Together these used 2.4 vCPU-hours."]}}